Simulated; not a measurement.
{"formula": "Cs2SeBr4", "space_group": "I4/mmm", "property": "effective masses", "method": {"name": "r²SCAN+rVV10 without spin–orbit coupling or phonons, as the bare bands' conductivity masses, averaged over each edge's carriers at 300 K", "program": "The DFT code and BoltzTraP2 26.3.1", "known_error": "We have no test on bands as narrow as its holes', whose masses depend strongly on the functional, and whose real carriers often hop as small polarons, while in our tests the electrons' masses of 12 semiconductors were 8% off HSE06's."}, "notes": ["A carrier's mass is the harmonic mean over directions.", "The distance to the next band is the least at one k-point, among the states within 0.1 eV of the edge.", "Values are capped at 50 mₑ. A heavier mass is only rough, and the interpolation's noise can make it far too light.", "Coordinates of k are in the reciprocal axes of the conventional cell.", "The remaining notes are on the crystal's structure and ground state.", "The gap of a halide in r²SCAN+rVV10 is typically 25 to 35% too narrow, by our tests."], "structure": {"cell": {"a": 7.716, "c": 9.686}, "sites": [["Cs", "4d", 0, 0.5, 0.25], ["Se", "2a", 0, 0, 0], ["Br", "8h", 0.2402, 0.2402, 0]], "relaxed_in": "r²SCAN+rVV10", "starting_structure": "a calculated one from the Alexandria database"}, "values": {"electron_mass_mₑ": 0.75, "electron_masses_by_direction_mₑ": {"in the ab plane": 0.5, "along c": "over 50"}, "electron_density_of_states_mass_mₑ": 3.6, "effective_density_of_conduction_states_at_300_K_per_cm3": 1.7e+20, "conduction_bottom_at": "near k = (0.51, 0, 0)", "distance_to_the_next_conduction_band_eV": 0.68, "hole_mass_mₑ": 13, "hole_masses_by_direction_mₑ": {"in the ab plane": 9.0, "along c": "over 50"}, "hole_density_of_states_mass_mₑ": 14, "effective_density_of_valence_states_at_300_K_per_cm3": 1.3e+21, "valence_top_at": "zone-boundary point k = (0.5, 0.5, 0.5)", "distance_to_the_next_valence_band_eV": 0.83}, "ground_state": {"method": "r²SCAN+rVV10", "program": "dft", "energy_above_hull_meV_per_atom": 59, "magnetic_order": "none"}, "notes_on_the_results": {"notes": ["Electrons, whose edge lies at a point near k = (0.51, 0, 0): 0.50 mₑ in the ab plane and 83 along c, with a harmonic mean of 0.75. Their density-of-states mass, with all bands and valleys, is 3.58 mₑ. At the edge's own wavevector, the next band lies 0.90 eV higher. Among the states within 0.1 eV of the edge, that vertical distance falls to about 0.68 eV.", "Holes, whose edge lies at the zone-boundary point k = (0.5, 0.5, 0.5): 9.03 mₑ in the ab plane and 1200 along c, with a harmonic mean of 13.5. Their density-of-states mass, with all bands and valleys, is 13.7 mₑ. At the edge's own wavevector, the next band lies 0.83 eV lower. Among the states within 0.1 eV of the edge, that vertical distance is no smaller."]}, "run_times": {"this_property": ["r²SCAN+rVV10 single point with band energies (7 atoms, 45 k-points, bands at 27 k-points): 9 s on 4 vCPUs (AMD EPYC).", "r²SCAN+rVV10 single point with band energies, 5 runs (7 atoms, 45 k-points): from 8 s (bands at 239 k-points) to 13 s (bands at 320 k-points) on 16 vCPUs (AMD EPYC), summing to 55 s.", "BoltzTraP2, band interpolation and Boltzmann transport (7 atoms, 3 bands, 641 irreducible k-points): 11 s on 4 vCPUs (AMD EPYC).", "Together these used 16 vCPU-minutes."]}}